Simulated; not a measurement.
{"formula": "MoTe2", "space_group": "R3m", "property": "point defect", "of": {"defect": "interstitial Te"}, "method": {"name": "r²SCAN+rVV10 supercell at one k-point, searched from several starting structures in PBEsol, corrected for its size, and set against HSE06's band edges", "program": "VASP 6.6.1, with our DFT code for the band edges and the permittivity, and pydefect 0.10.1 for the correction", "known_error": "This sort of defect wasn't checked systematically, but donors' levels deeper than 0.1 eV were 0.4 eV from measured ones on average, and anion vacancies' 0.6 eV; formation energies were 0.5 eV off for Schottky and Frenkel pairs, nearly all in halides, and a like calculation of neutral oxygen vacancies was 0.8 eV off."}, "notes": ["Charges from +2 to −2 were calculated, in a supercell of 48 atoms whose images lie 10.8 Å apart. There, at one mean-value k-point, away from Γ, VASP relaxed 23 defect structures with PBEsol, and then, with r²SCAN+rVV10, the best at each charge that the defect held. A relaxation stops, often at its first step in the second functional, once it is predicted to gain under 4 meV more in the first or 8 meV in the second, and that gain is counted. One that runs out of steps may have up to 50 meV left. The size correction (after Kumagai and Oba) uses a static permittivity of 9 to 20 by axis.", "The remaining notes are on the crystal's structure and ground state.", "Without spin–orbit coupling, a narrow gap in r²SCAN+rVV10 of a compound of Sb, Te, Hg or Tl can be too wide as well as too narrow."], "caution": "Some of these results are doubtful; see the notes after them.", "structure": {"cell": {"a": 3.546, "c": 21.336}, "sites": [["Mo", "3a", 0, 0, 0], ["Te", "3a", 0, 0, 0.2494], ["Te", "3a", 0, 0, 0.4174]], "relaxed_in": "r²SCAN+rVV10", "starting_structure": "a calculated one from the Alexandria database"}, "values": {"host_band_gap_eV": 1.25, "stable_charges": [2, 0, -1], "further_charges_may_be_stable": true, "transition_levels": [{"charges": "+2/0", "above_valence_band_eV": 0.17, "below_conduction_band_eV": 1.07}, {"charges": "0/-1", "above_valence_band_eV": 1.09, "below_conduction_band_eV": 0.15}], "formation_energy_with_fermi_level_at_valence_band_top_eV": {"+2": 3.42, "+1": 3.6, "0": 3.77, "-1": 4.86, "-2": 6.52}, "formation_energy_with_fermi_level_in_mid_gap_eV": 3.77, "growth_for_these_energies": {"favours_the_defect": "most", "chemical_potentials_from_elements_at_0_K_eV": {"Te": 0.0}, "in_equilibrium_with": ["elemental Te"]}, "opposite_growth": {"chemical_potentials_from_elements_at_0_K_eV": {"Te": -0.34}, "in_equilibrium_with": ["solid Mo₃Te₄ from the Materials Project"], "adds_to_formation_energy_eV": 0.34}, "unpaired_electrons": {"+2": 0, "0": 0, "-1": 1}, "capture_of_a_carrier": {"charge_before": 2, "captures": "electron", "zero_phonon_line_eV": 1.06, "relaxation_energy_eV": 0.27, "mean_phonon_energy_meV": 10, "huang_rhys_factor": 25.9, "classical_barrier_to_nonradiative_capture_eV": 0.58, "emission_peak_if_radiative_eV": 0.79, "emission_width_at_300_K_eV": 0.28}}, "ground_state": {"method": "r²SCAN+rVV10", "program": "our DFT code", "energy_above_hull_meV_per_atom": 0, "magnetic_order": "none"}, "notes_on_the_results": {"notes": ["Aligned by the mean electrostatic potential, HSE06's valence-band top lies 0.22 eV below r²SCAN+rVV10's, and its conduction-band bottom 0.12 eV above r²SCAN+rVV10's, whose gap is 0.91 eV with the supercell's settings. These values leave out spin–orbit coupling, which narrows the ground state's gap by 0.02 eV. Unless it is said below, a deep level stays put while those edges move, so its depth changes by that edge's shift.", "The level (+2/0) takes more than one electron at once, but there the charge +1 lies 0.01 eV higher, so near that a negative U isn't shown. At a charge of −1 the electron has a wide orbital made of the band's own states, so that electron's energy is counted from the conduction-band bottom, and moves with it from r²SCAN to HSE06.", "At a charge of −1, with one unpaired electron and 59% of the atoms' spin on two Mo, it has 3 Te at 2.68 to 3.26 Å, and 2 Te atoms have moved 0.7 Å away from it. At a charge of 0, it has 2 Te at 2.67 Å. At a charge of +2, it has 3 Te at 2.68 to 2.92 Å.", "At a charge of −2 it or the atoms near it can rearrange, but the best such structure that was found misses being stable by 0.41 eV where it comes nearest: it has 4 Te at 2.57 to 3.11 Å, and one Te atom has moved 1.0 Å away from it.", "At a charge of +2 the defect can capture an electron from the conduction-band bottom, which frees 1.06 eV. The atoms then move, by 11.0 amu^½ Å in mass-weighted distance, and give 0.27 eV to phonons, so the emission peaks at 0.79 eV. By the forces that set off that motion, the phonons' mean energy is 10 meV, and so the Huang–Rhys factor is 26. That makes the band 0.12 eV wide at half its height in the cold, and 0.28 eV at 300 K. The two states' parabolas cross 0.58 eV up, which is the classical barrier to capture without light. Any error in HSE06's gap passes into these energies. This capture is at the level (+2/+1), 0.18 eV above the valence-band top and 1.06 eV below the conduction-band bottom. That isn't among the levels above, since the state at a charge of +1 misses being stable by 0.01 eV where it comes nearest. In that state, with one unpaired electron and 61% of the atoms' spin on four Mo and one Te, it has 4 Te at 2.67 to 3.25 Å. Stiff modes rule the phonons' mean energy, so the Huang–Rhys factor is a lower bound. In our tests in GaN, this method's emission peaks were 0.15 to 0.9 eV too low.", "That near the valence-band top, and at so high a charge, (+2/0) may not lie in the gap at all, given the error of the correction for the cell's size.", "The level (+2/0) lies inside r²SCAN's own valence band, and would leave the gap if it moved with that edge to HSE06's. Each charge's spin was chosen in PBEsol, at a k-point that splits degenerate levels, so a higher one may be the true one. Only its likeliest places were calculated, so a lower one may have been missed. Only the nearest neighbours are listed, so longer bonds may be left out."]}, "run_times": {"this_property": ["Our DFT code, r²SCAN single point, 2 runs (3 atoms): 6 s (196 k-points) and 7 s (578 k-points) on 4 vCPUs (AMD EPYC).", "Our DFT code, r²SCAN single point with band energies, 3 runs (3 atoms): from 7 s (196 k-points, bands at 95 k-points) to 7 s (256 k-points, bands at 4 k-points) on 4 vCPUs (AMD EPYC), summing to 21 s.", "Our DFT code, HSE06 single point with band energies (3 atoms, 256 k-points, bands at 4 k-points): 49 s on 16 vCPUs (AMD EPYC).", "Our DFT code, r²SCAN DFPT Γ-point phonons, permittivity and Born charges with their ground state (3 atoms, 338 k-points, further k-points of its own for the field's response): 42 s on 4 vCPUs (AMD EPYC).", "pydefect, finite-size charge corrections, 22 runs: 2 to 3 s each on 4 vCPUs, summing to 61 s.", "Its runs, timed or not, include those on the perfect crystal, and any on an element, but not those behind its hull of competing phases."]}}